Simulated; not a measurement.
{"formula": "Sr2MgGa3Al4", "space_group": "P-4m2", "property": "optical response and colour of a metal", "method": {"name": "r²SCAN", "program": "dft", "known_error": "In our tests on 21 metals, its reflectance near 633 nm missed the measured one by 4 percentage points in the median, but by 19 to 28 in copper, TiN and AuAl₂, and in an earlier test by 38 in VN."}, "notes": ["The spectrum is that of independent particles, without local fields or spin–orbit coupling. The free electrons' damping isn't calculated, but taken as 0.1 eV. The transitions between bands are smeared by 0.1 eV, and their lifetimes, which would smooth peaks and dips, are left out.", "A reflectance is a flat surface's at normal incidence, and the colour is that of its mirror reflection in daylight. They and ε are means over polarisations. The film is free-standing and has that mean ε, and the sunlight is AM1.5G. The sphere is far smaller than the wavelength, and a value for a range is a mean over photon energy.", "The lowest plasmon is taken as the first energy at which ε₁ rises through zero with an ε₂ under 2, or under 5 if that zero is sharp. The strongest peak of energy loss can lie far higher. Over 8 eV ε₁ often grazes zero, so the plasmon can be many eV wide, and another zero could have counted. Its energy hasn't been tested against measurement."], "values": {"unscreened_plasma_energy_of_free_electrons_eV": 3.67, "least_unscreened_plasma_energy_over_polarisations_eV": 1.5, "polarisation_of_plasmon_and_onset": "across c", "lowest_plasmon_eV": 12.77, "interband_onset_eV": null, "reflectance_percent": {"450 nm": 62, "550 nm": 59, "633 nm": 58, "650 nm": 58}, "permittivity_at_633_nm": {"ε1": 6.6, "ε2": 32}, "interband_ε2": {"0.5 eV": 38, "0.75 eV": 33, "1 eV": 24, "1.25 eV": 25, "1.5 eV": 23, "2 eV": 32, "3 eV": 21, "5 eV": 4.5}, "colour_CIELAB": {"L*": 81, "a*": 2, "b*": -2, "C*": 3}, "sunlight_absorbed_by_an_opaque_piece_percent": 41, "daylight_through_a_10_nm_film_percent": 15, "width_of_hyperbolic_range_eV": 0.12, "absorption_of_a_small_sphere_in_water_um2_per_um3": {"400 to 700 nm": 9.9, "700 to 1350 nm": 4.9}, "mean_interband_ε2_from_800_to_2500_nm": 28}, "structure": {"cell": {"a": 4.404, "c": 11.295}, "sites": [["Sr", "2g", 0, 0.5, 0.2577], ["Mg", "1a", 0, 0, 0], ["Ga", "1b", 0.5, 0.5, 0], ["Ga", "2g", 0, 0.5, 0.6312], ["Al", "1c", 0.5, 0.5, 0.5], ["Al", "1d", 0, 0, 0.5], ["Al", "2g", 0, 0.5, 0.8581]], "relaxed_in": "r²SCAN", "starting_structure": "a calculated one from the Alexandria database"}, "ground_state": {"method": "r²SCAN", "program": "dft", "energy_above_hull_meV_per_atom": 42, "magnetic_order": "none"}, "notes_on_the_results": {"notes": ["The free electrons' plasma energy is 3.67 eV (4.4 across c and 1.5 along c). The plasmon is given for light polarised across c, where the crystal conducts best. That polarisation's ε₁ first rises through zero at 1.12 eV, but with an ε₂ of 20 that is too damped to count as a plasmon. The lowest zero that is sharp, or has little loss, is the plasmon at 12.77 eV.", "Up to 8 eV, the mean ε₂ of the transitions between bands has a local peak of 32 at 2.0 eV. For light polarised across c, the ε₂ of the transitions between bands is already over 1 at 0.3 eV, the lowest energy that is looked at, so no onset is given. A clear window, in which it stays under 1 just above the plasmon, is looked for only where the plasmon lies under 5 eV.", "The absorption of a small sphere of it in water has no strong, clear peak between 0.5 and 5 eV, but rises to 94 μm² per μm³ by 5 eV. The sphere's plasmon needs ε₁ near −3.5 and a small ε₂.", "From 0.3 eV, the lowest energy that is looked at, to 0.42 eV the crystal is hyperbolic: ε₁ is negative for one polarisation and positive for another, and in both larger in size than ε₂. The loss matters least at 0.30 eV, where ε is −160 + 120i across c and 29 + 17i along c. Its upper end is set by the negative ε₁, and just beyond it ε is −75 + 76i across c."]}, "run_times": {"this_property": ["r²SCAN single point with independent-particle optics (10 atoms, 294 k-points, 147-point k-mesh for the optics, 114 bands, k·p interpolation between the k-points): 79 s on 4 vCPUs (AMD EPYC)."]}}